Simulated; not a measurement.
{"formula": "MgRhPt2", "space_group": "Cmmm", "property": "Bader charges", "method": {"name": "r²SCAN, with Bader's analysis of the density", "program": "our DFT code", "known_error": "In our tests on over 100 crystals, our DFT code's and VASP's mean charges of an element differed by 0.01 e in the median, and by about 0.3 e at most, in perchlorates, where our DFT code's match a calculation with all the electrons."}, "notes": ["A Bader charge is not an oxidation state: in a salt it's usually smaller, and in an alloy it also counts how the atoms share the space.", "Our own script averages the atoms' charges, and gives any maximum of the density on a bond between two like atoms of a non-metal or metalloid to those atoms.", "Electrons between the atoms, as in an electride, count as an atom's unless the density has a maximum there.", "The values leave out spin–orbit coupling."], "values": {"mean_charges_e": {"Mg": 1.63, "Rh": -0.04, "Pt": -0.8}, "mean_basin_volumes_Å3": {"Mg": 5.0, "Rh": 15.0, "Pt": 19.6}}, "structure": {"cell": {"a": 5.553, "b": 7.656, "c": 2.787}, "sites": [["Mg", "2a", 0, 0, 0], ["Rh", "2b", 0.5, 0, 0], ["Pt", "4f", 0.25, 0.25, 0.5]], "relaxed_in": "r²SCAN", "starting_structure": "a calculated one from the Alexandria database"}, "ground_state": {"method": "r²SCAN", "program": "our DFT code", "energy_above_hull_meV_per_atom": 19, "magnetic_order": "none"}, "run_times": {"this_property": ["Our DFT code, r²SCAN single point with Bader charges (4 atoms, 3,456 k-points): 29 s on 4 vCPUs (AMD EPYC)."]}}